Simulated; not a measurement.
{"formula": "Ra3SrCa2Mo2O12", "space_group": "P-4m2", "property": "relaxed structure and formation energy", "method": {"name": "r²SCAN", "program": "dft", "known_error": "On oxides and halides in our tests, it missed measured formation enthalpies by 0.07 eV per atom and volumes by 1% on average."}, "notes": ["A learned potential took the relaxation's first steps, and DFT finished it. No distortion of lower symmetry was looked for, except any that an order of spins or orbitals brings, so the crystal may be unstable against one.", "The values with spin–orbit coupling rest on a further run, with no atom moved. All the others leave it out.", "The hull is built from a list of measured and predicted phases of these elements, in the same method. Most of those were relaxed by a learned potential and then loosely by DFT, which in a few left the potential's cell as it was.", "In our tests the cohesive energies of 22 transition metals missed by 0.4 eV per atom on average, and a compound carries its elements' errors in proportion.", "A label such as Ra1 counts that element's sites, in the structure's order.", "Our list of phases has no other structure of this formula, so none was compared.", "Nearly all the compounds of Ra from which the hull is built are copies of like elements' compounds, so a missing competing phase is likelier than usual.", "Radium has no stable isotope, so this crystal is radioactive.", "The gap in r²SCAN is typically 20 to 30% too narrow, by our tests."], "caution": "Some of these results are doubtful; see the notes after them.", "structure": {"cell": {"a": 5.962, "c": 8.427}, "sites": [["Ra", "1a", 0, 0, 0], ["Ra", "1b", 0.5, 0.5, 0], ["Ra", "1c", 0.5, 0.5, 0.5], ["Sr", "1d", 0, 0, 0.5], ["Ca", "2g", 0, 0.5, 0.2497], ["Mo", "2g", 0, 0.5, 0.7446], ["O", "2g", 0, 0.5, 0.5184], ["O", "2g", 0, 0.5, 0.9748], ["O", "8l", 0.2263, 0.2698, 0.7446]], "relaxed_in": "r²SCAN", "before_relaxation": {"source": "a guess, made by putting other elements into another crystal's structure, with its cell estimated from like compounds, by learned potentials and a fit to DFT's volumes", "space_group": "P-4m2", "cell": {"a": 5.983, "c": 8.452}, "sites": [["Ra", "1a", 0, 0, 0], ["Ra", "1b", 0.5, 0.5, 0], ["Ra", "1c", 0.5, 0.5, 0.5], ["Sr", "1d", 0, 0, 0.5], ["Ca", "2g", 0, 0.5, 0.2498], ["Mo", "2g", 0, 0.5, 0.743], ["O", "2g", 0, 0.5, 0.5174], ["O", "2g", 0, 0.5, 0.9746], ["O", "8l", 0.2267, 0.2692, 0.7432]]}}, "values": {"formation_energy_eV_per_atom": -2.882, "energy_above_hull_meV_per_atom": 21, "cohesive_energy_eV_per_atom": 5.67, "band_gap_eV": 2.49, "density_g_per_cm3": 6.82, "volume_Å3_per_atom": 14.98, "magnetic_order": "none", "formation_energy_with_spin_orbit_eV_per_atom": -2.881, "band_gap_with_spin_orbit_eV": 2.49, "dimensions_of_bonding": 3, "is_polar": false, "nearest_neighbours_Å": {"Mo–O": 1.91, "Ca–O": 2.26, "Sr–O": 2.94, "Ra–O": 2.97}, "neighbours": {"Ra1 and Ra2": "12 O at 2.99 to 3.03 Å [RaO₁₂ cuboctahedron]", "Ra3": "12 O (8 at 2.97 and 4 at 2.98 Å) [RaO₁₂ cuboctahedron]", "Sr": "12 O (8 at 2.94 and 4 at 2.98 Å) [SrO₁₂ cuboctahedron]", "Ca": "6 O (1 at 2.26, 4 at 2.29 and 1 at 2.32 Å) [CaO₆ octahedron]", "Mo": "6 O (1 at 1.91, 4 at 1.92 and 1 at 1.94 Å) [MoO₆ octahedron]", "O1": "1 Mo at 1.91 Å, 1 Ca at 2.26 Å, 2 Ra at 2.98 Å and 2 Sr at 2.98 Å", "O2": "1 Mo at 1.94 Å, 1 Ca at 2.32 Å and 4 Ra at 2.99 Å", "O3": "1 Mo at 1.92 Å, 1 Ca at 2.29 Å, 1 Sr at 2.94 Å and 3 Ra (1 at 2.97, 1 at 3.01 and 1 at 3.03 Å)"}, "shortest_distances_of_other_pairs_Å": {"Ra–Mo": 3.62, "Sr–Mo": 3.62, "Ra–Ca": 3.65, "Sr–Ca": 3.65}, "lowest_mixture_of_other_formulas": [{"formula": "Ra2CaMoO6", "space_group": "Fm-3m", "share_of_atoms": 0.75, "formation_energy_eV_per_atom": -2.893, "structure_is_by_analogy": true}, {"formula": "Sr2CaMoO6", "space_group": "P2_1/c", "share_of_atoms": 0.25, "formation_energy_eV_per_atom": -2.933, "structure_is_from": "the Materials Project"}], "energy_above_that_mixture_meV_per_atom": 21}, "notes_on_the_results": {"notes": ["Through its 12 O, Ra1 shares faces with 4 Ra, 2 Sr, 4 Ca and 4 Mo, and corners with 12 Ra. Through its 12 O, Ra2 shares faces with 6 Ra, 4 Ca and 4 Mo, and corners with 4 Ra and 8 Sr. Through its 12 O, Ra3 shares faces with 2 Ra, 4 Sr, 4 Ca and 4 Mo, and corners with 12 Ra. Through its 12 O, Sr shares faces with 6 Ra, 4 Ca and 4 Mo, and corners with 8 Ra and 4 Sr. Through its 6 O, Ca shares faces with 6 Ra and 2 Sr, and corners with 6 Mo. Through its 6 O, Mo shares faces with 6 Ra and 2 Sr, and corners with 6 Ca.", "The formation energy is relative to bcc Ra, fcc Sr (ferromagnetic in r²SCAN, unlike the real metal; the moments lower that metal by about 8 meV per Sr atom), fcc Ca, bcc Mo and O₂ molecules.", "The relaxed crystal is itself among the listed phases, one built by analogy with a form of Ba₃SrCa₂Mo₂O₁₂.", "No moments survive from a start with parallel spins.", "Whether the band gap is direct is left open, since the calculated cell is nearly 2 copies of a smaller one, whose bands it folds together."]}, "run_times": {"relaxation_and_ground_state": ["The learned potential PET-MAD, first guess at the structure, which DFT may not use (20 atoms): 8 s on 4 vCPUs (AMD EPYC).", "r²SCAN single point, 3 runs (20 atoms): from 43 s (36 k-points) to 89 s (36 k-points, spin-polarised) on 4 vCPUs (Intel Xeon), summing to 3.5 min.", "r²SCAN relaxation (20 atoms, 36 k-points, 6 steps): 2.1 min on 4 vCPUs (Intel Xeon).", "r²SCAN single point with band energies (20 atoms, 36 k-points, bands at 64 k-points): 37 s on 16 vCPUs (Intel Xeon).", "r²SCAN single point with band energies (20 atoms, 36 k-points, bands at 23 k-points): 98 s on 4 vCPUs (Intel Xeon).", "r²SCAN+SOC single point with band energies (20 atoms, 36 k-points, bands at 10 k-points): 89 s on 16 vCPUs (Intel Xeon).", "Together these used 63 vCPU-minutes."]}}